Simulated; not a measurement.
{"formula": "Ba5Bi2O2", "space_group": "P4/mmm", "property": "infrared spectrum", "method": {"name": "r²SCAN+rVV10, from the harmonic vibrations at Γ and the Born charges, with the response to a field in r²SCAN", "program": "dft", "known_error": "In our tests of r²SCAN on 200 measured infrared and Raman lines of 41 crystals, half of the frequencies were within 1.6% and nine in ten within 7%, soft ones worst, but no intensity was compared with a measurement."}, "notes": ["By symmetry, the optical modes are 2A1g + B1g + 3Eg, seen in Raman spectra alone; 4A2u + 5Eu, seen in infrared spectra alone; and B2u, seen in neither.", "Only a few kinds of bond are examined in naming a mode's motion, so it may also stretch others.", "The lines are at their harmonic, transverse frequencies. Stability away from Γ wasn't calculated. Intensities are areas, averaged over directions and for a mole of the formula as it's written. A relative one has the largest as 100, and is null where symmetry forbids the line. Brackets give the direction of the field that is absorbed. Only the main shares of the kinetic energy are given.", "The remaining notes are on the crystal's structure and ground state.", "Without spin–orbit coupling, the gap in r²SCAN+rVV10 of a compound of Pb, Bi or Po can be far wider than the real one, as it is in PbTe and Bi₂Te₃.", "With spin–orbit coupling a gap in r²SCAN+rVV10 is usually too narrow, so it needn't be nearer the real one than the gap without."], "caution": "Some of these results are doubtful; see the notes after them.", "values": {"infrared_active_lines": 9, "strongest_line_cm-1": 121, "its_intensity_km_per_mol": 2599, "total_intensity_km_per_mol": 4417, "highest_polar_longitudinal_frequency_cm-1": 302, "lines": [{"frequency_cm-1": 40, "symmetry": "Eu (⊥ c)", "relative_intensity": 2, "raman_active": false, "kinetic_energy": "Bi 59%, Ba 41%"}, {"frequency_cm-1": 48, "symmetry": "B2u", "relative_intensity": null, "raman_active": false, "kinetic_energy": "Ba 100%"}, {"frequency_cm-1": 48, "symmetry": "Eg", "relative_intensity": null, "raman_active": true, "kinetic_energy": "Ba 99%"}, {"frequency_cm-1": 54, "symmetry": "A2u (∥ c)", "relative_intensity": 5, "raman_active": false, "kinetic_energy": "Bi 79%, Ba 20%"}, {"frequency_cm-1": 63, "symmetry": "B1g", "relative_intensity": null, "raman_active": true, "kinetic_energy": "Ba 100%"}, {"frequency_cm-1": 64, "symmetry": "Eu (⊥ c)", "relative_intensity": 20, "raman_active": false, "kinetic_energy": "Ba 51%, Bi 48%"}, {"frequency_cm-1": 76, "symmetry": "Eu (⊥ c)", "relative_intensity": 0, "raman_active": false, "kinetic_energy": "Ba 53%, Bi 47%"}, {"frequency_cm-1": 92, "symmetry": "A2u (∥ c)", "relative_intensity": 4, "raman_active": false, "kinetic_energy": "Bi 76%, Ba 23%"}, {"frequency_cm-1": 99, "symmetry": "A1g", "relative_intensity": null, "raman_active": true, "kinetic_energy": "Ba 98%"}, {"frequency_cm-1": 102, "symmetry": "Eg", "relative_intensity": null, "raman_active": true, "kinetic_energy": "Ba 99%"}, {"frequency_cm-1": 107, "symmetry": "Eu (⊥ c)", "relative_intensity": 2, "raman_active": false, "kinetic_energy": "Ba 86%"}, {"frequency_cm-1": 121, "symmetry": "Eu (⊥ c)", "relative_intensity": 100, "raman_active": false, "kinetic_energy": "O 90%", "motion": "stretches Ba–O"}, {"frequency_cm-1": 129, "symmetry": "A2u (∥ c)", "relative_intensity": 3, "raman_active": false, "kinetic_energy": "Ba 88%"}, {"frequency_cm-1": 136, "symmetry": "Eg", "relative_intensity": null, "raman_active": true, "kinetic_energy": "O 98%", "motion": "stretches Ba–O"}, {"frequency_cm-1": 273, "symmetry": "A2u (∥ c)", "relative_intensity": 33, "raman_active": false, "kinetic_energy": "O 92%", "motion": "stretches Ba–O"}, {"frequency_cm-1": 356, "symmetry": "A1g", "relative_intensity": null, "raman_active": true, "kinetic_energy": "O 98%", "motion": "stretches Ba–O"}]}, "structure": {"cell": {"a": 5.361, "c": 10.604}, "sites": [["Ba", "1a", 0, 0, 0], ["Ba", "4i", 0, 0.5, 0.28], ["Bi", "1c", 0.5, 0.5, 0], ["Bi", "1d", 0.5, 0.5, 0.5], ["O", "2g", 0, 0, 0.2409]], "relaxed_in": "r²SCAN+rVV10", "starting_structure": "a calculated one from the Alexandria database"}, "ground_state": {"method": "r²SCAN+rVV10", "program": "dft", "energy_above_hull_meV_per_atom": 42, "magnetic_order": "none"}, "notes_on_the_results": {"notes": ["The Born charges, as means over directions and each element's atoms, are 2.59 for Ba, −3.45 for Bi and −3.01 for O. A line's dipole needn't follow from the mean Born charges, since their principal values run from −4.32 to −2.81 for Bi.", "Spin–orbit coupling closes the gap in r²SCAN+rVV10, so these values, which leave it out, may be far off."]}, "run_times": {"this_property": ["r²SCAN+rVV10 finite-difference Γ-point phonons with their ground state (9 atoms, 128 k-points): 3.2 min on 4 vCPUs (Intel Xeon 6975P-C).", "r²SCAN DFPT permittivity and Born charges with their ground state (9 atoms, 128 k-points, further k-points of its own for the field's response): 93 s on 4 vCPUs (Intel Xeon 6975P-C).", "Together these used 19 vCPU-minutes."]}}